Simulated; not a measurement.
{"formula": "Sc3GaO6", "space_group": "R-3", "property": "point defect", "of": {"defect": "N on O's site", "site": ["O", "18f", 0.0253, 0.2077, 0.4006]}, "method": {"name": "HSE06 supercell at one k-point, with the atoms held where r²SCAN left them after a search in PBEsol, and corrected for its size", "program": "VASP 6.6.1, with our DFT code for the band gap and the permittivities, and pydefect 0.10.1 for the correction", "known_error": "Only two deep acceptors' levels were checked, which were 0.06 and 0.13 eV deeper than measured."}, "notes": ["Only the nearest neighbours are listed, so longer bonds may be left out.", "The remaining notes are on the crystal's structure and ground state.", "The gap in r²SCAN is typically 20 to 30% too narrow, by our tests."], "caution": "Some of these results are doubtful; see the notes after them.", "values": {"host_band_gap_eV": 6.26, "stable_charges": null, "transition_levels": [{"charges": "+3/+2", "above_valence_band_eV": 1.02, "below_conduction_band_eV": 5.24}, {"charges": "+2/0", "above_valence_band_eV": null, "below_conduction_band_eV": null}, {"charges": "0/-1", "above_valence_band_eV": 2.26, "below_conduction_band_eV": 4.01}]}, "structure": {"cell": {"a": 8.773, "c": 10.228}, "sites": [["Sc", "18f", 0.0421, 0.2673, 0.2057], ["Ga", "3a", 0, 0, 0], ["Ga", "3b", 0, 0, 0.5], ["O", "18f", 0.0253, 0.2077, 0.4006], ["O", "18f", 0.0272, 0.1867, 0.8791]], "relaxed_in": "r²SCAN", "starting_structure": "a calculated one from the Alexandria database"}, "ground_state": {"method": "r²SCAN", "program": "our DFT code", "energy_above_hull_meV_per_atom": 11, "magnetic_order": "none"}, "notes_on_the_results": {"notes": ["Charges from +3 to −1 were calculated, in a supercell of 80 atoms whose images lie 10.2 Å apart. There, at one mean-value k-point, away from Γ, VASP relaxed 17 defect structures with PBEsol, and then, with r²SCAN, the best at each charge that the defect held. A relaxation stops, often at its first step in the second functional, once it is predicted to gain under 4 meV more in the first or 8 meV in the second, and that gain is counted. One that runs out of steps may have up to 50 meV left. The size correction (after Kumagai and Oba) uses a static permittivity of 12.9 to 14.4 by axis. Of two sites it is on the one that is lowest at a charge of −1, by 0.06 eV in PBEsol. Its other charges were started only there, and on another site its levels may differ.", "VASP then ran HSE06 on five of the defect's structures and on the perfect cell, with the atoms held. Those are the states that were stable in r²SCAN or might become so, and the hybrid hasn't tested any other charge. The valence-band top is the perfect cell's highest level, moved by r²SCAN's step from its k-point to the true top, and the gap of 6.3 eV is HSE06's by our DFT code.", "The study in r²SCAN has these doubts. The closed shell at a charge of +1 came out unstable beside a stable open one, from whose structure it wasn't started. So a lower form or spin of it may have been missed, and its energy and levels aren't settled. The hybrid ran only on its structures, so a level beside a charge of +1 isn't settled here either.", "As the Fermi level rises through the gap, the defect's charge seems to go from +3 to +2, then 0, then −1. (+3/+2) lies 1.02 eV above the valence-band top and 5.24 eV below the conduction-band bottom. (+2/0) isn't settled, and came out 1.91 eV above the valence-band top and 4.35 eV below the conduction-band bottom. It takes more than one electron at once (negative U), and there the charge +1 lies 0.25 eV higher. (0/−1) lies 2.26 eV above the valence-band top and 4.01 eV below the conduction-band bottom.", "Counting from the valence-band top, the study from r²SCAN's energies, in the same gap, has (+3/+2) at 0.73 eV; (+2/0) at 1.72 eV; (0/−1) at 2.23 eV. Not all of that study's levels are settled.", "At a charge of −1, it has 1 Ga at 1.94 Å and 3 Sc at 2.02 to 2.13 Å, where O had 1 Ga at 2.00 Å and 3 Sc at 2.05 to 2.18 Å. At a charge of 0, with one unpaired electron and 71% of the atoms' spin on one N, it has 1 Ga at 1.98 Å and 3 Sc at 2.11 to 2.30 Å, where O had 1 Ga at 2.00 Å and 3 Sc at 2.05 to 2.18 Å. At a charge of +2, with one unpaired electron and 86% of the atoms' spin on one N and one O, it has 1 O at 1.40 Å and 2 Sc at 2.14 to 2.27 Å, where O had 1 Ga at 2.00 Å and 3 Sc at 2.05 to 2.18 Å (of which 1 Sc is now 2.52 Å away and 1 Ga is now 2.41 Å away), and lies 0.4 Å off the site, and one O atom has moved 0.9 Å towards the defect's site. At a charge of +3, it has 2 O at 1.41 to 1.52 Å, 1 Ga at 1.87 Å and 1 Sc at 2.26 Å, where O had 1 Ga at 2.00 Å and 3 Sc at 2.05 to 2.18 Å (of which 2 Sc are now 3.32 to 3.60 Å away), and lies 1.6 Å off the site.", "At a charge of +2, HSE06 leaves a force of 0.7 eV/Å, net of any in the perfect cell, on an atom, so that state might gain up to some tenths of an eV by relaxing.", "HSE06 often makes so wide a gap too narrow, by a few tenths of an eV or, in the widest, by over 2 eV, so levels may lie further from one edge or both than is given, and one just inside the true gap may be missed.", "The remaining notes are on the crystal's structure and ground state.", "Learned potentials relaxed some other structures of this formula and put them higher, and DFT didn't calculate them, so one may still be lower."]}, "run_times": {"this_property": ["Our DFT code, r²SCAN single point (20 atoms, 54 k-points): 9 s on 4 vCPUs (Intel Xeon Platinum 8259CL).", "Our DFT code, HSE06 single point with band energies (20 atoms, 3×3×3 k-mesh, bands at 4 k-points): 95 s on 16 vCPUs (Intel Xeon).", "Our DFT code, r²SCAN single point with band energies (20 atoms, 81 k-points, bands at 4 k-points): 8 s on 4 vCPUs (Intel Xeon 6975P-C).", "Our DFT code, r²SCAN DFPT Γ-point phonons, permittivity and Born charges with their ground state (20 atoms, 54 k-points, further k-points of its own for the field's response): 75 s on 4 vCPUs (AMD EPYC 9R45).", "pydefect, finite-size charge corrections, 22 runs: 2 to 3 s each on 4 vCPUs, summing to 57 s.", "Its runs, timed or not, include those on the perfect crystal, and the semilocal search for the defect's structures."]}}